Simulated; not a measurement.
{"step": "SiCl2I* → SiClI* + Cl*", "face": "ScSi(010)", "about": "Part of a network of reactions for the thermal atomic layer deposition of ScSi on itself. The slab was cut from the crystal at rev-vdW-DF2's lattice (a = 3.975, b = 9.870, c = 3.658 Å), and is 7.6 Å thick, with its lowest 50% of atoms held and Sc and Si outermost. In rev-vdW-DF2 it had the lowest surface energy of 26 endings of 9 low-index faces that aren't polar, each in its smallest cell, at chemical potentials midway between those of the film's equilibria with its two neighbouring solids. In rev-vdW-DF2's tests of this slab with Cl, CO and an adatom, a finer k-mesh than the energies' moved an energy of adsorption by up to 0.01 eV (0.6%), a wider cell (where the site was the same) by 0.007 eV (0.3%), and more held layers by 0.02 eV (1.1%), where the percentages are of those energies' mean size. Its low work function can bring the program's warning of density in the vacuum, but 7.5 Å more vacuum moved the energies of HN(CH₃)₂, CH₃ and Br by at most 0.001 eV (0.1% of their binding).", "method": "Plane-wave PAW DFT in our DFT code. rev-vdW-DF2 made the structures and vibrations, from starts that learned potentials proposed, and r²SCAN+rVV10, optB88-vdW and RPBE are single points on those structures. optB88-vdW is close kin to rev-vdW-DF2, so their agreement shows little, and RPBE has no dispersion, so it binds large fragments too weakly. A star marks what is adsorbed. Each fragment is alone in its cell on a clean face, where a film that grows is crowded and rough. Energies are electronic, with no zero-point energy unless they say so. The slab is Sc32Si32, with its lowest 32 atoms held, in a cell of 1.16 nm² by 25 Å, with a dipole correction. Its k-mesh is 2×2 shifted for structures and 3×3 for energies, which are extrapolated from a Gaussian smearing of 0.2 eV. Each energy had a search for lower electronic states. rev-vdW-DF2's also tested for a magnet, and the other methods have spin only where it found one. Wavenumbers are with the slab held still, so by the reduced mass the stretch of a bond to one of its atoms is too low, by up to about half where that atom is much the lighter. Reactants and products are each at their lowest found, and apart, from runs that aren't among those timed here. Atoms count as bonded within 1.22 times the sum of their covalent radii plus 0.1 Å, and hollows of different stacking aren't told apart.", "search": "The learned potential PET-MAD began 18 scans and 40 guesses with the bonds half made, and refined the lowest, which it also tried at 24 other places. Another learned potential climbed from 32 copies of the lowest tops. DFT tried 2 of the lowest paths, and a lower one may exist. Moves between sites and conformers are taken to be faster than the step. One calculator jumped between all these structures, which is the likely cause of any warning on its trajectory's energy.", "known_errors": ["Against 15 barriers of small molecules on Ru, Rh, Ir and NiAl, derived from measurements (three are those of functionals that match molecular beams, one of them RPBE), the mean absolute error was 0.41 eV (46% of the mean size) in rev-vdW-DF2, 0.50 (55%) in r²SCAN+rVV10, 0.35 (39%) in optB88-vdW and 0.16 (18%) in RPBE. On average rev-vdW-DF2 put the 7 from the gas 0.56 eV (77%) too low, the 5 splittings on the surface 0.29 eV (31%) too low and the 3 recombinations 0.28 eV (22%) too high. In rev-vdW-DF2, 29 differences between them of over 0.2 eV (0.87 on average) were 58% off, and 86% had the right sign. So rev-vdW-DF2 missed our pass mark (0.2 eV and 25%, with differences under 50% off and 85% right in sign). RPBE met it. Trends between faces are barely tested. No measured case had a halogen, a precursor or a large ligand, or was on Mo or a silicide.", "A random 162 steps were searched again on PET-MAD alone, about three times as hard and from another seed. In rev-vdW-DF2 its top was over 0.1 eV lower (about 14% of a typical barrier) in 24, and that much higher in 11. Only 10 of the lower ones were converged saddles that lead to the products, and those were at most 0.5 eV lower.", "As a test of the program alone, VASP made r²SCAN+rVV10 single points on the same structures for 1099 steps of smaller fragments without spin. Its barriers differed from our DFT code's by a mean 0.004 eV (0.6% of their mean size), and by at most 0.03."], "outcome": "The top is a saddle that was converged on DFT's forces, with a negative curvature along its mode. DFT relaxations from its two sides gave the structures before and after it. Those could stop at 0.05 eV/Å, so either may be a shelf and no true minimum.", "top_above_the_reactants_eV": {"rev-vdW-DF2": 0.12, "r²SCAN+rVV10": 0.15, "optB88-vdW": 0.12, "RPBE": 0.11, "range": "0.04 eV, 32% of their mean size (0.03 eV without RPBE)"}, "reaction_energy_eV": {"rev-vdW-DF2": -0.87, "r²SCAN+rVV10": -0.99, "optB88-vdW": -0.89, "RPBE": -1.01, "range": "0.14 eV, 15% of their mean size (0.12 eV without RPBE)", "signs": "agree"}, "rates": {"about": "By transition-state theory, at kT/h over the highest in free energy of the top and the two sides, with no tunnelling, diffusion or count of equivalent paths. Where two fragments meet, a constant is per site, and is to be multiplied by both coverages. The adsorbate's atoms vibrate harmonically on a rigid slab, with imaginary modes and those under 50 cm⁻¹ raised to that, which understates the entropy of what is loosely bound.", "°C": [200, 300, 400], "forward": {"rev-vdW-DF2_zero_point_change_to_the_top_eV": -0.01, "rev-vdW-DF2_prefactor_over_the_top_at_300_°C_per_s": "4.6e+12", "log10_rate_constant_per_s": {"rev-vdW-DF2": [11.5, 11.7, 11.9], "r²SCAN+rVV10": [11.2, 11.5, 11.7], "optB88-vdW": [11.5, 11.8, 11.9], "RPBE": [11.6, 11.8, 11.9], "range": [0.4, 0.3, 0.2], "range_without_RPBE": [0.3, 0.3, 0.2]}}, "backward": {"rev-vdW-DF2_zero_point_change_to_the_top_eV": 0.0, "rev-vdW-DF2_prefactor_over_the_top_at_300_°C_per_s": "3.7e+12", "log10_rate_constant_per_s": {"rev-vdW-DF2": [2.0, 3.9, 5.2], "r²SCAN+rVV10": [0.5, 2.6, 4.1], "optB88-vdW": [1.9, 3.8, 5.1], "RPBE": [0.6, 2.7, 4.2], "range": [1.5, 1.3, 1.1], "range_without_RPBE": [1.5, 1.3, 1.1]}}}, "in_rev-vdW-DF2": {"apart": {"SiCl2I*": "Cl to 1 Sc; Si to 1 Sc; I to 2 Sc", "Cl*": "Cl to 2 Sc", "SiClI*": "Si to 2 Sc and 1 Si; I to 2 Sc"}, "along_the_path": {"before": {"eV_against_the_top_on_the_structures_mesh": -0.1, "parting_Si2–Cl3_Å": 2.28, "bonded": "Si to 1 Sc; Cl to 1 Sc; I to 2 Sc"}, "top": {"eV_against_the_top_on_the_structures_mesh": 0.0, "parting_Si2–Cl3_Å": 2.77, "bonded": "Si to 1 Sc; Cl to 1 Sc; I to 2 Sc"}, "after": {"eV_against_the_top_on_the_structures_mesh": -0.74, "parting_Si2–Cl3_Å": 4.05, "bonded": "Si to 2 Sc and 1 Si; Cl to 2 Sc; I to 2 Sc"}}, "at_the_top": {"bonds_to_the_slab_Å": {"Si2–Sc(s)": [2.65], "Cl3–Sc(s)": [2.43], "I4–Sc(s)": [3.05, 3.09]}, "own_bonds_Å": {"Cl1–Si2": 2.13, "Si2–I4": 2.73}, "bader_charge_e": -1.25, "bader_charges_e": {"Cl1": -0.73, "Si2": 0.69, "Cl3": -0.69, "I4": -0.52}, "work_function_eV": {"clean": 2.93, "with_it": 4.16}, "d_band_centre_of_the_bonded_atoms_when_clean_eV": 1.38, "largest_move_of_a_slab_atom_Å": 0.21, "wavenumbers_cm-1": "99i 32 46 51 67 83 87 110 133 229 247 435", "structure_Å": "Cl1 0.00 0.00 4.21; Si2 -0.61 -0.09 2.17; Cl3 -1.75 -2.56 2.62; I4 -3.03 1.11 2.59; Sc(s) 0.96 -0.03 0.04; Sc(s) -1.46 -2.68 0.20; Sc(s) -1.94 2.59 0.11; Sc(s) -4.36 0.00 0.08"}}, "run_times": ["a search for a fragment's poses with the learned potential PET-MAD (68 atoms): 510 s on 16 vCPUs (Intel Xeon).", "a search for a step's saddles with the learned potential PET-MAD (68 atoms): 1,911 s on 16 vCPUs (Intel Xeon).", "rev-vdW-DF2 search for a saddle and its ends in our DFT code, with the learned potential PET-MAD choosing the steps, 2 runs (68 atoms): 352 to 598 s each on 16 vCPUs (AMD EPYC).", "rev-vdW-DF2 relaxation of a slab in our DFT code (64 atoms): 66 s on 16 vCPUs (Intel Xeon).", "rev-vdW-DF2 single point on a slab in our DFT code, with a search for lower electronic states, 3 runs (64 to 68 atoms): 26 to 242 s each on 16 vCPUs (AMD EPYC, Intel Xeon).", "r²SCAN+rVV10 single point on a slab in our DFT code, with a search for lower electronic states, 2 runs (64 to 68 atoms): 99 to 326 s each on 16 vCPUs (AMD EPYC, Intel Xeon).", "optB88-vdW single point on a slab in our DFT code, with a search for lower electronic states, 2 runs (64 to 68 atoms): 34 to 68 s each on 16 vCPUs (AMD EPYC, Intel Xeon).", "RPBE single point on a slab in our DFT code, with a search for lower electronic states, 2 runs (64 to 68 atoms): 48 to 58 s each on 16 vCPUs (AMD EPYC, Intel Xeon).", "searches for saddles and their ends with a learned potential, and not DFT (68 atoms): 27 s on one shared H100.", "rev-vdW-DF2 force constants of an adsorbate by finite differences in our DFT code (68 atoms): 337 s on 16 vCPUs (Intel Xeon)."]}